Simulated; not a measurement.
{"formula": "Ti2Au2In", "space_group": "P4/mbm", "property": "magnetic ground state among collinear orders", "method": {"name": "r²SCAN", "program": "dft", "known_error": "On metals with no moment on V to Ni or in an f shell in our tests, it told rightly whether a magnet has a net moment or is an antiferromagnet in 4 of 7, gave moments to 7 of 18 that have no magnetic order, and made weak magnets' moments several times too large. Its competing phases and elements may have used any of our builds. Put on one zero, their energies agreed within 0.13 meV per atom in nine of ten, but about one magnetic run in fifty ended in another state."}, "notes": ["The moments are spins alone, and a site's is that within a sphere whose radius is about 0.4 of its atom's shortest bond.", "The values with spin–orbit coupling rest on a further run, with no atom moved and the spins started along c. All the others leave it out.", "r²SCAN can give a metal moments that are too large, or that the real one lacks, and can choose the wrong order."], "caution": "Some of these results are doubtful; see the notes after them.", "structure": {"cell": {"a": 7.55, "c": 3.22}, "sites": [["Ti", "4g", 0.1664, 0.6664, 0], ["Au", "4h", 0.3697, 0.8697, 0.5], ["In", "2b", 0, 0, 0.5]], "relaxed_in": "r²SCAN", "starting_structure": "a calculated one from the Alexandria database"}, "values": {"magnetic_order": "antiferromagnetic", "kind_of_order_is_decided_in_this_method": true, "net_moment_μB_per_formula_unit": 0.0, "site_moments_μB": {"Ti": [0.65, -0.65]}, "with_spin_orbit": {"sizes_of_spin_moments_μB": {"Ti": 0.63}}, "without_it_on_the_same_k_points": {"sizes_of_spin_moments_μB": {"Ti": 0.65}}, "list_of_orders": [{"order": "the ground state's order (spins opposed in none of the Ti–Ti pairs at 3.23 Å, none at 3.55 Å, all at 3.97 Å and none at 5.61 Å)", "energy_meV_per_magnetic_atom": -16.9}, {"order": "spins opposed in none of the Ti–Ti pairs at 3.23 Å, all at 3.55 Å, half at 3.97 Å and all at 5.61 Å", "energy_meV_per_magnetic_atom": -12.7}, {"order": "spins opposed in none of the Ti–Ti pairs at 3.23 Å, none at 3.55 Å, half at 3.97 Å and all at 5.61 Å", "energy_meV_per_magnetic_atom": -10.5}, {"order": "spins opposed in none of the Ti–Ti pairs at 3.23 Å, half at 3.55 Å, half at 3.97 Å and half at 5.61 Å", "energy_meV_per_magnetic_atom": -10.2}, {"order": "parallel spins (0.5 μB on Ti)", "energy_meV_per_magnetic_atom": 0}, {"order": "spins opposed in all of the Ti–Ti pairs at 3.23 Å, none at 3.55 Å, all at 3.97 Å and none at 5.61 Å", "energy_meV_per_magnetic_atom": 35}]}, "ground_state": {"method": "r²SCAN", "program": "dft", "energy_above_hull_meV_per_atom": 41}, "notes_on_the_results": {"notes": ["By their coarse meshes of k-points, the list's energies can be several meV off.", "Spins are parallel out to 3.55 Å, and opposed in all of the Ti–Ti pairs at 3.98 Å and in none at 4.80 Å. The spins form (100) layers 1.3 to 2.5 Å apart, two up and two down.", "This is the lowest state found from 12 collinear starts. The list's distances and energies, per Ti, are from rougher runs with fewer k-points, on the structure relaxed from parallel spins. With the two compared states relaxed and with the full k-points, this state lies 15.9 meV per Ti below parallel spins. The list leaves out further states, from −10.0 up."]}}